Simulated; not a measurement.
{"material": "amorphous Sb₅₇S₄₃", "family": "infrared chalcogenide glasses", "design": {"base": "Sb", "second": "S", "second_percent": 43, "third": null, "third_percent": 0, "fourth": null, "fourth_percent": 0}, "nominal_atomic_percent": {"S": 43.0, "Sb": 57.0}, "method": "One cell of this glass, which learned potentials quenched from the melt and DFT then relaxed. One cell's values scatter about the glass's. The melts were cooled under a load, which was chosen to bring six trial glasses near their measured densities. So fast a quench leaves more disorder than a real glass has, and the composition may really crystallise or unmix. VASP then calculated the cells in r²SCAN+rVV10 at one k-point, without spin. A cell counts as relaxed if no force is over 0.15 eV/Å. A learned potential proposes how the ions follow a strain or a field, and directions in which it slides are pinned. That can leave one cell's modulus a fifth too high. The moduli are Voigt's averages, an upper bound. Neighbours are counted within 0.4 Å of the sum of their covalent radii but not across four-membered rings, and their means are over the atoms. The mean bond length averages each kind of bond's median. The formation energy is from the elements' crystals and molecules, whose runs had their own cutoff and k-meshes, with no correction. The electrons' responses are plain r²SCAN's. The spectrum is of independent electrons on a finer mesh, with the empty bands raised by HSE06's shift. Tauc's line is fitted where α is 100,000 to 400,000 per cm. The index is at 1550 nm, from that spectrum alone. The index leaves out the defects' absorption, below the Tauc gap or under 0.25 eV in r²SCAN. A nearly gapless cell's index can be a fifth from the others'.", "check_against_measurements": {"summary": "Against measurements on chalcogenide films and glasses, this method's mean error, and its root-mean-square error in a change, were: density 3% low and 4% (32 cases, and 1 with no value); Young's modulus 14% low and 20% (32 cases); index 7% high and 11% (18 cases); dielectric constant κ 4% high and 24% (8 cases, and 2 with no value); Tauc gap 22% low and 29% (27 cases). Over amorphous materials of all sorts, they were 1% high and 2% for 50 bond lengths, and 1% high and 13% for 53 coordination numbers. Between like materials the Tauc gap did no better than predicting no change. There were too few cases to judge dielectric constant κ. No formation energy or thermal conductivity was compared.", "properties": {"density": {"bar": "met", "least_change_taken_as_resolved": "10%"}, "Young's modulus": {"bar": "missed, with an error in a change of 20%, against a bar of 13% and 44% for predicting no change", "least_change_taken_as_resolved": "22%"}, "refractive index": {"bar": "missed, with an error in a change of 11%, against a bar of 3.5% and 22% for predicting no change", "least_change_taken_as_resolved": "13%"}, "mean bond length": {"bar": "missed, with an error in a change of 2.7% among films, against a bar of 2% and 22% for predicting no change", "least_change_taken_as_resolved": "4%"}, "mean coordination number": {"bar": "missed, with an error in a change of 13% (15% among films), against a bar of 10% and 69% for predicting no change", "least_change_taken_as_resolved": "17%"}}, "failed": {"Tauc gap, between like materials": "an error in a change of 29%, against a bar of 9% and 24% for predicting no change"}}, "atoms_in_the_cell": {"S": 44, "Sb": 58}, "density_g_per_cm3": 4.765, "youngs_modulus_gpa": 24.706, "mean_coordination": 2.588, "mean_bond_length_angstrom": 2.634, "formation_energy_ev_per_atom": -0.101, "bulk_modulus_gpa": 17.464, "shear_modulus_gpa": 9.771, "failures": [], "structure_from_the_learned_potential": {"cubic_cell_side_angstrom": 14.207, "positions_angstrom": {"S": [[11.558, 5.796, 7.471], [4.015, 9.166, 8.746], [6.701, 11.365, 7.661], [0.371, 7.266, 2.12], [13.846, 2.29, 0.168], [13.871, 9.991, 13.789], [13.663, 8.068, 9.746], [6.058, 1.228, 13.295], [11.078, 8.437, 2.147], [7.999, 5.26, 6.451], [11.785, 14.159, 5.718], [3.146, 12.331, 6.57], [14.04, 11.53, 8.431], [3.641, 1.457, 5.801], [2.009, 9.571, 11.269], [6.776, 12.322, 11.828], [7.808, 2.939, 9.203], [2.779, 6.885, 6.299], [4.582, 9.784, 5.227], [1.765, 0.475, 8.801], [0.444, 6.141, 12.937], [4.257, 1.577, 2.28], [2.045, 4.178, 1.711], [2.845, 3.962, 11.573], [12.695, 8.717, 5.577], [8.017, 8.772, 4.865], [7.153, 12.089, 4.043], [7.42, 8.815, 10.095], [1.847, 13.803, 0.427], [10.796, 11.228, 3.953], [0.127, 1.963, 3.808], [3.904, 7.31, 2.831], [11.041, 2.395, 2.504], [9.811, 10.319, 12.192], [13.849, 5.151, 5.233], [11.339, 2.524, 8.55], [5.332, 4.15, 4.463], [2.026, 10.774, 2.32], [11.08, 13.211, 10.26], [4.611, 7.14, 11.892], [10.768, 9.886, 8.83], [0.17, 11.588, 5.008], [0.439, 4.745, 8.943], [0.46, 12.975, 11.604]], "Sb": [[5.462, 4.971, 0.598], [4.517, 5.126, 8.433], [7.042, 4.927, 12.423], [13.767, 10.761, 2.734], [5.097, 13.867, 6.811], [13.197, 2.773, 5.824], [6.322, 6.414, 5.014], [14.0, 6.754, 7.666], [2.12, 9.818, 13.809], [9.183, 13.054, 0.766], [5.029, 3.241, 10.549], [8.171, 6.102, 2.77], [11.81, 12.794, 13.812], [2.715, 6.192, 10.498], [8.62, 11.372, 5.903], [3.492, 2.822, 0.23], [13.339, 13.495, 1.944], [10.864, 13.683, 3.433], [10.476, 3.346, 4.692], [1.664, 0.057, 6.35], [12.217, 11.171, 6.045], [6.52, 3.254, 6.447], [10.924, 6.118, 3.537], [9.973, 3.492, 10.313], [2.564, 8.622, 4.431], [2.853, 13.211, 2.592], [1.882, 12.305, 9.649], [9.844, 6.259, 9.263], [11.986, 1.352, 13.027], [8.229, 1.431, 4.848], [11.764, 7.349, 11.103], [7.483, 3.434, 1.973], [10.888, 5.091, 14.179], [9.498, 14.112, 6.923], [2.435, 6.519, 0.939], [8.782, 10.906, 9.987], [8.889, 3.077, 13.679], [0.012, 1.199, 11.242], [9.101, 6.978, 12.953], [7.618, 0.483, 9.441], [2.224, 3.495, 7.666], [2.157, 4.837, 5.084], [3.274, 12.436, 13.178], [4.736, 0.38, 9.603], [6.312, 9.82, 3.44], [10.541, 7.631, 5.986], [6.289, 8.925, 7.852], [7.843, 10.906, 13.578], [12.623, 0.439, 8.959], [5.092, 12.041, 1.184], [12.46, 11.06, 10.312], [8.851, 8.467, 1.233], [13.142, 7.657, 0.133], [8.119, 0.18, 12.386], [12.785, 4.815, 11.969], [13.28, 3.549, 2.178], [4.479, 9.465, 11.122], [6.339, 0.446, 1.441]]}}, "structure_relaxed_by_dft": {"cubic_cell_side_angstrom": 14.346, "positions_angstrom": {"S": [[11.656, 5.822, 7.602], [4.016, 9.327, 8.812], [6.675, 11.609, 7.685], [0.444, 7.305, 2.132], [14.011, 2.267, 0.169], [14.189, 10.083, 13.936], [13.713, 8.203, 9.802], [6.284, 1.225, 13.489], [11.031, 8.463, 2.174], [7.994, 5.456, 6.678], [11.855, 14.311, 5.743], [3.221, 12.565, 6.481], [14.129, 11.585, 8.503], [3.465, 1.577, 5.838], [2.097, 9.7, 11.416], [6.909, 12.5, 11.902], [7.969, 3.002, 9.432], [2.739, 6.958, 6.368], [4.58, 9.886, 5.304], [1.617, 0.404, 8.785], [0.502, 6.246, 13.107], [4.425, 1.633, 2.271], [2.123, 4.165, 1.681], [2.816, 4.085, 11.695], [12.625, 8.773, 5.624], [8.064, 8.828, 4.924], [7.221, 12.202, 4.129], [7.48, 8.963, 10.028], [1.919, 13.963, 0.303], [10.896, 11.322, 4.034], [0.118, 2.078, 3.856], [3.951, 7.256, 2.939], [11.179, 2.408, 2.477], [9.939, 10.419, 12.134], [13.969, 5.221, 5.307], [11.466, 2.459, 8.641], [5.414, 4.158, 4.686], [2.048, 10.926, 2.31], [11.214, 13.27, 10.4], [4.7, 7.216, 11.912], [10.86, 9.969, 8.837], [0.181, 11.547, 5.066], [0.405, 4.871, 9.032], [0.529, 13.045, 11.696]], "Sb": [[5.53, 5.05, 0.509], [4.523, 5.132, 8.515], [7.182, 4.989, 12.525], [13.92, 10.83, 2.746], [5.031, 14.239, 6.862], [13.291, 2.86, 5.853], [6.368, 6.47, 5.064], [14.086, 6.856, 7.719], [2.294, 9.907, 13.945], [9.258, 12.93, 0.778], [4.986, 3.298, 10.685], [8.271, 6.068, 2.879], [11.961, 12.866, 14.02], [2.755, 6.299, 10.557], [8.658, 11.563, 6.036], [3.627, 2.834, 0.219], [13.452, 13.58, 2.023], [10.975, 13.75, 3.474], [10.595, 3.384, 4.66], [1.581, 0.017, 6.31], [12.322, 11.249, 6.102], [6.692, 3.319, 6.633], [11.023, 6.255, 3.615], [10.194, 3.378, 10.496], [2.607, 8.637, 4.463], [2.812, 13.378, 2.524], [1.841, 12.382, 9.671], [10.032, 6.195, 9.467], [12.146, 1.287, 13.198], [8.366, 1.511, 4.983], [11.911, 7.45, 11.261], [7.505, 3.506, 1.913], [10.996, 5.216, 14.315], [9.608, 14.267, 7.025], [2.51, 6.526, 0.96], [8.866, 11.038, 9.96], [9.047, 3.141, 13.831], [0.015, 1.121, 11.358], [9.141, 7.087, 13.117], [7.599, 0.533, 9.582], [2.194, 3.553, 7.81], [2.15, 4.862, 5.192], [3.414, 12.565, 13.309], [4.727, 0.496, 9.713], [6.351, 9.942, 3.546], [10.505, 7.659, 6.129], [6.27, 9.144, 7.824], [7.969, 10.911, 13.527], [12.76, 0.354, 9.069], [5.146, 12.222, 1.256], [12.53, 11.076, 10.362], [8.776, 8.478, 1.322], [13.396, 7.765, 0.127], [8.31, 0.144, 12.52], [12.938, 4.939, 12.127], [13.399, 3.584, 2.143], [4.565, 9.56, 11.179], [6.496, 0.424, 1.486]]}}, "run_times": ["melt and quench on a learned NEP in LAMMPS, and an anneal on PET-MAD-S 1.6, 6 runs (98 to 102 atoms): 1,175 to 1,272 s each on 4 vCPUs (AMD EPYC).", "r²SCAN+rVV10 relaxation in VASP, 6 runs (98 to 102 atoms): 535 to 1,653 s each on 16 vCPUs (AMD EPYC, Intel Xeon).", "r²SCAN response to a field in VASP, with no result, 2 runs: 93 to 10,488 s each on 16 vCPUs (AMD EPYC).", "r²SCAN+rVV10 elastic constants in VASP, 6 runs (98 to 102 atoms): 758 to 1,712 s each on 16 vCPUs (AMD EPYC, Intel Xeon).", "HSE06 levels in VASP, 4 runs (98 to 102 atoms): 199 to 247 s each on 16 vCPUs (AMD EPYC, Intel Xeon).", "r²SCAN optical spectrum in VASP, 4 runs (98 to 102 atoms): 400 to 826 s each on 16 vCPUs (Intel Xeon).", "r²SCAN response to a field in VASP, 2 runs (102 atoms): 2,632 to 3,773 s each on 16 vCPUs (AMD EPYC).", "r²SCAN+rVV10 force constants in VASP, 2 runs (102 atoms): 522 to 708 s each on 16 vCPUs (AMD EPYC)."]}